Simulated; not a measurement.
{"formula": "BiF3", "space_group": "Pnma", "property": "surface energy and band edges", "of": {"face": "(0 1 1)", "termination": "F, with Bi at 0.53 Å beneath it as cut"}, "method": {"name": "r²SCAN on a slab, with HSE06 for the band edges that are marked so", "program": "dft", "known_error": "In our tests on ten faces, ionisation energies were on average 0.4 eV off in HSE06 and 0.8 in r²SCAN, and up to 1.1 and 1.7 too low (MgO), and seven faces' affinities 0.3 and 0.4 eV off on average, and up to 0.9 and 1.2; the surface energy is untested."}, "notes": ["The band edges are the crystal's own, and leave out the face's states in the gap.", "The cut breaks 14.3 Bi–F (2.43 to 2.44 Å) bonds per nm², for the two new faces together.", "The slab is bare and stoichiometric. A learned potential (PET-OMat) chose its cut and starting positions, from which r²SCAN relaxed it, with its middle held. A reconstruction may have been missed.", "The remaining notes are on the crystal's structure and ground state.", "Without spin–orbit coupling, the gap in r²SCAN of a compound of Pb, Bi or Po can be far wider than the real one, as it is in PbTe and Bi₂Te₃.", "With spin–orbit coupling a gap in r²SCAN is usually too narrow, so it needn't be nearer the real one than the gap without."], "values": {"surface_energy_J_per_m2": 0.42, "ionisation_energy_eV": 7.61, "electron_affinity_eV": 2.3, "ionisation_energy_hse06_eV": 8.2, "electron_affinity_hse06_eV": 2.03, "gap_at_face_eV": 5.19, "filled_surface_states_above_valence_top_eV": 0.12, "tensile_surface_stress_averaged_over_directions_N_per_m": 0.5, "outer_atoms_move_out_from_slab_middle_A": {"F": 0.24}}, "structure": {"cell": {"a": 6.554, "b": 7.05, "c": 4.814}, "sites": [["Bi", "4c", 0.1373, 0.25, 0.0358], ["F", "4c", 0.4633, 0.25, 0.8759], ["F", "8d", 0.1641, 0.5593, 0.8592]], "relaxed_in": "r²SCAN", "starting_structure": "a calculated one from the Materials Project", "slab": {"atoms": 80, "thickness_A": 19.9, "surface_cell": {"a": 6.55, "b": 8.54, "gamma": 90.0}}}, "ground_state": {"method": "r²SCAN", "program": "dft", "energy_above_hull_meV_per_atom": 0, "magnetic_order": "none"}, "notes_on_the_results": {"notes": ["The values leave out spin–orbit coupling, which takes the crystal's gap from 5.32 to 4.22 eV, and can move both band edges."]}, "run_times": {"this_property": ["The learned potential PET-OMat, first guess at the structure, which DFT may not use (16 atoms): 9 s on 4 vCPUs (AMD EPYC).", "The learned potential PET-OMat, screening and relaxations of candidate slabs, 3 runs (at most 128 atoms): from 59 s (1 face) to 6.4 min (13 faces) on 16 vCPUs, summing to 8.5 min.", "r²SCAN relaxation in a fixed cell, 8 runs (cell with vacuum): from 17 s (48 atoms, 12 k-points, 4 steps) to 66 s (80 atoms, 9 k-points, 8 steps) on 16 vCPUs (AMD EPYC), summing to 5.2 min.", "r²SCAN single point, 8 runs (cell with vacuum): from 13 s (32 atoms, 20 k-points) to 57 s (80 atoms, 12 k-points) on 16 vCPUs (AMD EPYC), summing to 3.6 min.", "r²SCAN single point, 7 runs: from 9 s (16 atoms, 60 k-points) to 36 s (48 atoms, 4 k-points, cell with vacuum) on 4 vCPUs (AMD EPYC), summing to 2.3 min.", "r²SCAN single point with band energies, 4 runs (cell with vacuum): from 30 s (48 atoms, 20 k-points, bands at 22 k-points) to 98 s (80 atoms, 12 k-points, bands at 16 k-points) on 16 vCPUs (AMD EPYC), summing to 4.9 min.", "r²SCAN single point with band energies, 2 runs (16 atoms, bands at 1 k-point): 7 s (36 k-points) and 8 s (54 k-points) on 4 vCPUs (AMD EPYC).", "HSE06 single point with band energies (16 atoms, 36 k-points, bands at 5 k-points): 26 s on 16 vCPUs (AMD EPYC).", "HSE06 single point, 4 runs (cell with vacuum): from 4.0 min (32 atoms, 6 k-points) to 8.2 min (48 atoms, 4 k-points) on 16 vCPUs (AMD EPYC), summing to 27 min.", "Together these used 13 vCPU-hours.", "These runs were for 4 cuts of its faces together."]}}